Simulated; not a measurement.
{"formula": "MgZn4Co6O16", "space_group": "Cm", "property": "electric field gradients and quadrupole couplings", "method": {"name": "r²SCAN+U (U = 2.3 eV on Co)", "program": "dft", "known_error": "In our tests on 74 crystals, none a known magnet or with a U, 83 quadrupole couplings lay typically 10% from the measured ones, but small ones can be far off, and in four salts with nearly degenerate d orbitals Fe's Mössbauer splittings were mostly 1.6 to 3 times too large."}, "notes": ["The gradients are for atoms at rest. Vzz is the tensor's principal value of largest size. A coupling is the size of eQVzz/h, for the isotope's tabulated quadrupole moment Q (Stone, IAEA, INDC(NDS)-0833, 2021). A site's number counts its element's sites in the structure's order.", "The gradients are those of the magnetic state, whose order, uneven filling of the orbitals or slight distortion can give a site a gradient or an asymmetry that the structure's symmetry forbids. Where it makes a site's atoms differ, the largest is given. An NQR line leaves out the hyperfine field of that order, which would split it.", "The remaining notes are on the crystal's structure and ground state.", "In our tests on oxides, the gap in r²SCAN with a U missed measured ones by 0.5 eV on average, and was about as often too wide as too narrow.", "r²SCAN+U can choose the wrong magnetic order, or give one to a crystal that really has none.", "With a U, an order of the d orbitals can distort a crystal far more than it really does."], "caution": "Some of these results are doubtful; see the notes after them.", "structure": {"cell": {"a": 9.867, "b": 5.674, "c": 9.428, "beta": 90.08}, "sites": [["Mg", "2a", 0, 0, 0], ["Zn", "2a", 0.3302, 0, 0.0085], ["Zn", "2a", 0.3362, 0, 0.3897], ["Zn", "2a", 0.6631, 0, 0.4944], ["Zn", "2a", 0.6645, 0, 0.9016], ["Co", "2a", 0.1632, 0, 0.7072], ["Co", "2a", 0.8323, 0, 0.2251], ["Co", "4b", 0.0835, 0.2505, 0.2247], ["Co", "4b", 0.4143, 0.2514, 0.707], ["O", "2a", 0.1582, 0, 0.1108], ["O", "2a", 0.3303, 0, 0.6053], ["O", "2a", 0.4794, 0, 0.8256], ["O", "2a", 0.5197, 0, 0.3394], ["O", "2a", 0.6648, 0, 0.1123], ["O", "2a", 0.8399, 0, 0.611], ["O", "2a", 0.9972, 0, 0.8051], ["O", "2a", 0.9996, 0, 0.3245], ["O", "4b", 0.076, 0.2364, 0.6124], ["O", "4b", 0.2429, 0.2774, 0.3349], ["O", "4b", 0.2566, 0.2242, 0.8234], ["O", "4b", 0.4176, 0.2645, 0.115]], "relaxed_in": "r²SCAN+U (U = 2.3 eV on Co)", "starting_structure": "a calculated one from the Alexandria database"}, "values": {"sites": {"Mg": {"Vzz_1e21_V_per_m2": -2.77, "asymmetry": 0.32, "isotope": "25Mg", "quadrupole_coupling_size_MHz": 13.3, "highest_NQR_line_MHz": 3.92}, "Zn1": {"Vzz_1e21_V_per_m2": -1.64, "asymmetry": 0.05, "isotope": "67Zn", "quadrupole_coupling_size_MHz": 4.84, "highest_NQR_line_MHz": 1.45}, "Zn2": {"Vzz_1e21_V_per_m2": 6.15, "asymmetry": 0.26, "isotope": "67Zn", "quadrupole_coupling_size_MHz": 18.2, "highest_NQR_line_MHz": 5.38}, "Zn3": {"Vzz_1e21_V_per_m2": -2.32, "asymmetry": 0.6, "isotope": "67Zn", "quadrupole_coupling_size_MHz": 6.86, "highest_NQR_line_MHz": 1.94}, "Zn4": {"Vzz_1e21_V_per_m2": -1.92, "asymmetry": 0.03, "isotope": "67Zn", "quadrupole_coupling_size_MHz": 5.67, "highest_NQR_line_MHz": 1.7}, "Co1": {"Vzz_1e21_V_per_m2": -8.74, "asymmetry": 0.04, "Vzz_axis": "towards a neighbouring O", "isotope": "59Co", "quadrupole_coupling_size_MHz": 88.7, "highest_NQR_line_MHz": 19.0}, "Co2": {"Vzz_1e21_V_per_m2": -16.2, "asymmetry": 0.11, "Vzz_axis": "towards a neighbouring O", "isotope": "59Co", "quadrupole_coupling_size_MHz": 165, "highest_NQR_line_MHz": 35.2}, "Co3": {"Vzz_1e21_V_per_m2": -2.1, "asymmetry": 0.17, "Vzz_axis": "towards a neighbouring O", "isotope": "59Co", "quadrupole_coupling_size_MHz": 21.3, "highest_NQR_line_MHz": 4.56}, "Co4": {"Vzz_1e21_V_per_m2": -8.94, "asymmetry": 0.05, "Vzz_axis": "towards a neighbouring O", "isotope": "59Co", "quadrupole_coupling_size_MHz": 90.8, "highest_NQR_line_MHz": 19.4}, "O1": {"Vzz_1e21_V_per_m2": -8.38, "asymmetry": 0.25, "isotope": "17O", "quadrupole_coupling_size_MHz": 5.19, "highest_NQR_line_MHz": 1.54}, "O2": {"Vzz_1e21_V_per_m2": -1.86, "asymmetry": 0.07, "isotope": "17O", "quadrupole_coupling_size_MHz": 1.15, "highest_NQR_line_MHz": 0.345}, "O3": {"Vzz_1e21_V_per_m2": -7.52, "asymmetry": 0.13, "isotope": "17O", "quadrupole_coupling_size_MHz": 4.65, "highest_NQR_line_MHz": 1.39}, "O4": {"Vzz_1e21_V_per_m2": -4.45, "asymmetry": 0.01, "isotope": "17O", "quadrupole_coupling_size_MHz": 2.76, "highest_NQR_line_MHz": 0.827}, "O5": {"Vzz_1e21_V_per_m2": 3.62, "asymmetry": 0.39, "isotope": "17O", "quadrupole_coupling_size_MHz": 2.24, "highest_NQR_line_MHz": 0.653}, "O6": {"Vzz_1e21_V_per_m2": -5.2, "asymmetry": 0.59, "isotope": "17O", "quadrupole_coupling_size_MHz": 3.22, "highest_NQR_line_MHz": 0.912}, "O7": {"Vzz_1e21_V_per_m2": -4.29, "asymmetry": 0.03, "isotope": "17O", "quadrupole_coupling_size_MHz": 2.66, "highest_NQR_line_MHz": 0.797}, "O8": {"Vzz_1e21_V_per_m2": 6.44, "asymmetry": 0.99, "isotope": "17O", "quadrupole_coupling_size_MHz": 3.99, "highest_NQR_line_MHz": 1.06}, "O9": {"Vzz_1e21_V_per_m2": -5.17, "asymmetry": 0.61, "isotope": "17O", "quadrupole_coupling_size_MHz": 3.2, "highest_NQR_line_MHz": 0.904}, "O10": {"Vzz_1e21_V_per_m2": -6.52, "asymmetry": 0.92, "isotope": "17O", "quadrupole_coupling_size_MHz": 4.04, "highest_NQR_line_MHz": 1.08}, "O11": {"Vzz_1e21_V_per_m2": -7.69, "asymmetry": 0.06, "isotope": "17O", "quadrupole_coupling_size_MHz": 4.76, "highest_NQR_line_MHz": 1.43}, "O12": {"Vzz_1e21_V_per_m2": -8.4, "asymmetry": 0.6, "isotope": "17O", "quadrupole_coupling_size_MHz": 5.2, "highest_NQR_line_MHz": 1.47}}}, "ground_state": {"method": "r²SCAN+U", "program": "dft", "energy_above_hull_meV_per_atom": 141, "magnetic_order": "ferromagnetic", "kind_of_order_is_decided_in_this_method": false}, "notes_on_the_results": {"notes": ["By Löwdin's projections, Co1's d orbitals hold 7.13 electrons, and dxy + dx²−y² − (dxz + dyz)/2 − dz² is −0.33, with z along the axis of Vzz; Co2's d orbitals hold 7.08 electrons, and dxy + dx²−y² − (dxz + dyz)/2 − dz² is −0.58, with z along the axis of Vzz; Co4's d orbitals hold 7.13 electrons, and dxy + dx²−y² − (dxz + dyz)/2 − dz² is −0.33, with z along the axis of Vzz. These counts move charge from anions to cations, so they compare only between sites with like neighbours, and to about 0.03 electron. A positive imbalance makes Vzz more positive, but uneven p orbitals, which aren't counted, often outweigh it.", "Where the asymmetry is near 1, Vzz's sign and axis say little.", "The remaining notes are on the crystal's structure and ground state.", "The crystal's structure is within 0.1 Å of space group P3m1.", "The crystal's relaxation began in space group P3m1 with 27 atoms in the primitive cell, and didn't keep that symmetry.", "The magnetic order is undecided, since the lowest states are too close to rank with confidence.", "The electrons with a U may settle in several states, and this is the lowest that a search found in this cell."]}, "run_times": {"this_property": ["r²SCAN+U single point with electric field gradients (27 atoms, 160 k-points, spin-polarised): 2.6 min on 16 vCPUs (AMD EPYC).", "r²SCAN+U single point (27 atoms, 160 k-points, spin-polarised): 3.4 min on 16 vCPUs (AMD EPYC).", "Together these used 95 vCPU-minutes."]}}